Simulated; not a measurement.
{"material": "amorphous Si₇₁Al₂₃B₆ oxide", "nominal_atomic_percent": {"Al": 8.06, "B": 2.1, "O": 64.97, "Si": 24.87}, "how_its_cells_were_made": "The learned potential PET-MAD-S 1.6 cooled 6 melts of about 100 atoms (starting temperature 4200 to 4500 K) at 120 K/ps, with its pressure corrected to DFT's, to 45% of their starting temperature, and then to 300 K in a few ps. VASP, in r²SCAN+rVV10 without spin, then relaxed each glass's atoms and volume at 0 K. Springs kept the hot anions from pairing. So fast a quench leaves more disorder than a real glass has, and the composition may really crystallise or unmix.", "cell": "Number 4 of 6. One cell's values scatter about the glass's.", "atoms_in_the_cell": {"Al": 8, "B": 2, "O": 65, "Si": 25}, "structure": {"method": "A learned potential's quench, last relaxed in r²SCAN+rVV10 by our DFT code.", "cubic_cell_side_angstrom": 11.174, "positions_angstrom": {"Al": [[0.95, 9.97, 8.23], [8.15, 7.75, 2.46], [6.77, 0.99, 4.18], [4.54, 9.89, 4.53], [4.9, 1.52, 6.61], [2.26, 9.19, 3.21], [8.33, 8.86, 10.59], [4.13, 7.85, 1.78]], "B": [[1.17, 3.08, 8.67], [2.34, 9.5, 5.71]], "O": [[8.01, 9.14, 1.29], [9.51, 7.61, 10.65], [6.65, 1.56, 5.91], [5.39, 5.12, 7.68], [10.93, 5.9, 8.69], [9.45, 7.13, 7.0], [5.39, 0.08, 4.2], [10.64, 4.52, 5.34], [5.22, 10.61, 10.5], [8.85, 10.41, 10.04], [4.04, 8.92, 3.15], [9.94, 10.64, 5.18], [1.54, 10.44, 2.3], [1.45, 6.41, 10.77], [8.42, 6.08, 4.93], [7.98, 10.74, 3.55], [1.93, 8.32, 5.05], [2.45, 5.99, 4.34], [5.37, 5.73, 4.96], [8.32, 3.46, 5.48], [2.33, 1.64, 3.08], [10.36, 5.12, 11.07], [9.39, 8.55, 3.43], [1.52, 1.82, 9.02], [2.74, 10.38, 4.78], [6.67, 7.05, 6.73], [0.79, 3.42, 7.39], [3.67, 6.7, 6.59], [6.32, 11.05, 1.65], [7.91, 1.73, 10.21], [3.7, 3.81, 3.34], [0.95, 6.49, 6.53], [6.79, 8.5, 9.94], [10.98, 1.87, 5.44], [8.04, 8.81, 5.55], [6.51, 4.7, 2.89], [2.49, 9.6, 7.09], [0.23, 8.45, 8.11], [11.02, 6.95, 1.6], [4.9, 2.61, 7.93], [8.9, 0.49, 1.15], [5.57, 1.93, 0.27], [7.28, 2.21, 3.14], [2.0, 5.29, 1.87], [4.6, 0.02, 7.39], [7.69, 3.5, 0.91], [7.41, 3.31, 7.82], [0.17, 11.15, 7.28], [8.51, 6.36, 1.54], [1.77, 3.44, 4.93], [4.46, 8.85, 8.75], [3.79, 0.28, 1.39], [4.74, 9.0, 6.01], [3.91, 2.03, 5.3], [6.56, 7.43, 3.15], [1.2, 4.01, 9.68], [9.06, 4.19, 3.16], [2.29, 7.83, 1.87], [6.22, 3.89, 9.94], [9.01, 1.29, 6.96], [4.39, 6.2, 2.57], [4.63, 8.19, 0.22], [1.54, 1.27, 0.54], [1.29, 10.57, 9.81], [10.53, 1.26, 10.33]], "Si": [[5.86, 6.01, 3.46], [9.07, 0.68, 10.67], [5.18, 0.4, 0.61], [5.3, 9.01, 10.16], [3.07, 5.24, 3.06], [2.29, 6.77, 5.72], [9.78, 6.49, 0.58], [7.9, 2.41, 6.6], [7.67, 3.62, 2.51], [10.34, 0.63, 6.26], [1.36, 6.64, 1.2], [5.27, 6.21, 6.52], [5.93, 3.74, 8.35], [6.86, 2.76, 10.91], [0.94, 0.91, 10.25], [8.14, 7.25, 6.07], [0.41, 5.35, 10.03], [4.23, 9.67, 7.39], [2.95, 2.61, 4.2], [7.85, 10.68, 1.85], [10.97, 7.04, 7.57], [0.45, 3.3, 5.82], [8.92, 9.64, 4.48], [2.26, 0.62, 1.82], [9.15, 4.61, 4.73]]}}, "density": {"method": "The volume that VASP's r²SCAN+rVV10 gave after the learned potential's quench.", "known_error": "It was 4% from the measured density (root mean square) in 45 oxide glasses and dense films.", "g_per_cm3": 2.36}, "thermal_conductivity": {"method": "Calculated by the harmonic theory of Allen and Feldman, in r²SCAN+rVV10 without spin, by our plane-wave PAW DFT code. That relaxed the cell's atoms again at its volume, to 0.003 eV/Å, and found its force constants by perturbation theory, at 500 eV and Γ. They were interpolated to 4×4×4 wavevectors, with the long-ranged forces of the Born charges. A mode's diffusivity sums its couplings to the others by the heat flux, and we gave that sum's delta function a Gaussian's standard deviation of 1.5 meV, which is four spacings of the lower half of the modes. The modes have Bose–Einstein statistics, and the structure is frozen at every temperature. Anharmonicity, the long free paths of sound waves, any electrons' heat and a film's interfaces are left out.", "known_error": "It usually reads low, and it failed its check on films. For about 55 bulk oxide glasses at room temperature, it gave a median 0.8 of the measured value, and 0.65 to 1.1 for eight in ten. About a quarter of those were measured as diffusivities, which we multiplied by our own heat capacities. For 19 oxide and nitride films the median was 0.8 too, but that range was 0.5 to 1.6, and it predicted the changes between one laboratory's films no better than assuming none. In–Zn and In–Ga–Zn oxides read 0.45 to 0.75, and no oxide of Hf or Zr could be checked. Other temperatures are nearly unchecked, and the cold values can be much lower still, as Si₃N₄'s was at 100 K.", "at_300_k_w_per_m_k": 0.945, "along_x_y_and_z_at_300_k_w_per_m_k": [0.934, 0.944, 0.956], "by_temperature_w_per_m_k": {"100 K": 0.464, "150 K": 0.649, "200 K": 0.779, "250 K": 0.873, "300 K": 0.945, "400 K": 1.04, "500 K": 1.1, "600 K": 1.14}}, "dielectric_response": {"method": "Perturbation theory in r²SCAN+rVV10 by our DFT code, on a shifted 2×2×2 mesh, with the ions' part from the harmonic modes at Γ. One soft mode can dominate that part in a cell.", "known_error": "These weren't themselves checked against measurements. In 356 oxide cells both constants were a median 2% above those of a method in VASP, whose static constant erred by about 25% against measured oxides. That one was 1.6 to 1.8 times too high for five of nine films with much La or Zr, and only 0.4 to 0.6 of the four highest measured constants, those of Nb₂O₅, SrTa₂O₆, LaLuO₃ and a bismuth borate.", "electronic_dielectric_constant": 2.26, "static_dielectric_constant": 4.5, "mean_born_charges_e": {"Al": 2.63, "B": 2.17, "O": -1.63, "Si": 3.22}}, "run_times": ["r²SCAN+rVV10 relaxation, perturbation theory with a field and Allen–Feldman sums in our DFT code (100 atoms): 388 s on 16 vCPUs (AMD EPYC)."]}